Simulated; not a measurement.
{"formula": "Ba2CaSn2", "space_group": "C2/m", "property": "plasma frequency and Fermi velocity", "method": {"name": "r²SCAN", "program": "The DFT code and BoltzTraP2 26.3.1", "known_error": "In our tests on 28 metals, its plasma frequencies missed the measured ones by 13% in the median and were mostly too high, most of all in the magnets Fe and FeSn, at 1.7 and 2.6 times the measured."}, "notes": ["BoltzTraP2 interpolated the bands from 404 irreducible k-points. The sums over the Fermi surface are at 300 K, without spin–orbit coupling. The plasma frequency is Drude's, unscreened. All electrons are taken to have one mean free path λ, which isn't calculated. Correlations that make electrons heavier are left out."], "caution": "Some of these results are doubtful; see the notes after them.", "values": {"plasma_frequency_eV": 0.33, "rms_fermi_velocity_1e5_m_per_s": 1.7, "resistivity_times_mean_free_path_1e-16_ohm_m2": 814, "lowest_plasma_frequency_eV": 0.18, "highest_plasma_frequency_eV": 0.4, "resistivity_times_mean_free_path_along_best_axis_1e-16_ohm_m2": 543, "resistivity_times_mean_free_path_along_worst_axis_1e-16_ohm_m2": null}, "structure": {"cell": {"a": 13.477, "b": 5.299, "c": 12.736, "beta": 119.91}, "sites": [["Ba", "4i", 0.0152, 0, 0.1812], ["Ba", "4i", 0.1759, 0, 0.5944], ["Ca", "4i", 0.2832, 0, 0.1293], ["Sn", "4i", 0.3718, 0, 0.9325], ["Sn", "4i", 0.4844, 0, 0.611]], "relaxed_in": "r²SCAN", "starting_structure": "a calculated one from the Alexandria database"}, "ground_state": {"method": "r²SCAN", "program": "dft", "energy_above_hull_meV_per_atom": 71, "magnetic_order": "none"}, "notes_on_the_results": {"notes": ["The plasma frequency is 0.40 eV along b, 0.38 at 4° from the normal to the bc plane and 0.18 at 4° from c, with a root mean square of 0.33. On their own k-mesh, these sums have 0.058 states per eV and atom at the Fermi level.", "The resistivity times λ is 543 × 10⁻¹⁶ Ω m² along b, 737 at 2° from the normal to the bc plane and 2100 at 2° from c, with a harmonic mean of 814. A product of over 999 isn't given as a value, since it is only rough, and the k-mesh's noise can make it far too low.", "A plasma frequency under 0.2 eV may be mostly the k-mesh's noise.", "In this method it has few carriers, whose number rests on a slight overlap of the bands, so these figures are only rough.", "The remaining notes are on the crystal's structure and ground state.", "The ground state's bands, in r²SCAN, touch or overlap only slightly, and that functional can close a real gap."]}, "run_times": {"this_property": ["r²SCAN single point with band energies, 5 runs (10 atoms, 144 k-points): from 9 s (bands at 64 k-points) to 28 s (bands at 320 k-points) on 16 vCPUs (AMD EPYC), summing to 1.8 min.", "BoltzTraP2, band interpolation and Boltzmann transport, 3 runs (10 atoms, 5 bands): from 2 s (64 irreducible k-points) to 3 s (152 irreducible k-points) on 4 vCPUs (Intel Xeon), summing to 7 s.", "Together these used 29 vCPU-minutes."]}}